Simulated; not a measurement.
{"formula": "Mg3In2Ga2", "space_group": "P-1", "property": "plasma frequency and Fermi velocity", "method": {"name": "r²SCAN", "program": "The DFT code and BoltzTraP2 26.3.1", "known_error": "In our tests on 28 metals, its plasma frequencies missed the measured ones by 13% in the median and were mostly too high, most of all in the magnets Fe and FeSn, at 1.7 and 2.6 times the measured."}, "notes": ["BoltzTraP2 interpolated the bands from 5670 irreducible k-points. The sums over the Fermi surface are at 300 K, without spin–orbit coupling. The plasma frequency is Drude's, unscreened. All electrons are taken to have one mean free path λ, which isn't calculated. Correlations that make electrons heavier are left out."], "caution": "The crystal's structure or ground state is in some doubt; see the notes after the results.", "structure": {"cell": {"a": 4.454, "b": 5.711, "c": 6.775, "alpha": 73.81, "beta": 81.28, "gamma": 66.41}, "sites": [["Mg", "1a", 0, 0, 0], ["Mg", "2i", 0.3048, 0.457, 0.8242], ["In", "2i", 0.3908, 0.1107, 0.2752], ["Ga", "2i", 0.0754, 0.7079, 0.4064]], "relaxed_in": "r²SCAN", "starting_structure": "a calculated one from the Alexandria database"}, "values": {"plasma_frequency_eV": 6.74, "rms_fermi_velocity_1e5_m_per_s": 10.3, "resistivity_times_mean_free_path_1e-16_ohm_m2": 11.9, "lowest_plasma_frequency_eV": 5.91, "highest_plasma_frequency_eV": 7.5, "resistivity_times_mean_free_path_along_best_axis_1e-16_ohm_m2": 10.1, "resistivity_times_mean_free_path_along_worst_axis_1e-16_ohm_m2": 14.5}, "ground_state": {"method": "r²SCAN", "program": "dft", "energy_above_hull_meV_per_atom": 94, "magnetic_order": "none"}, "notes_on_the_results": {"notes": ["The plasma frequency is 7.50 eV at 11° from the normal to the ac plane, 6.72 at 17° from a and 5.91 at 16° from the normal to the ab plane, with a root mean square of 6.74. On their own k-mesh, these sums have 0.35 states per eV and atom at the Fermi level.", "The resistivity times λ is 10.1 × 10⁻¹⁶ Ω m² at 16° from the normal to the ac plane, 11.8 at 24° from a and 14.5 at 19° from the normal to the ab plane, with a harmonic mean of 11.9.", "The remaining notes are on the crystal's structure and ground state.", "The crystal's relaxation moved far from the starting structure."]}, "run_times": {"this_property": ["r²SCAN single point with band energies, 8 runs (7 atoms, 315 k-points): from 7 s (bands at 320 k-points) to 30 s (bands at 254 k-points) on 16 vCPUs, summing to 2.4 min.", "BoltzTraP2, band interpolation and Boltzmann transport, 3 runs (7 atoms, 6 bands): from 9 s (781 irreducible k-points) to 24 s (2,018 irreducible k-points) on 4 vCPUs (AMD EPYC), summing to 44 s.", "BoltzTraP2, band interpolation and Boltzmann transport (7 atoms, 6 bands, 5,670 irreducible k-points): 1.9 min on 32 vCPUs (AMD EPYC).", "Together these used 1.7 vCPU-hours."]}}